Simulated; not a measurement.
{"formula": "LiAg(BF4)2", "space_group": "P-3m1", "property": "effective masses", "method": {"name": "r²SCAN without spin–orbit coupling or phonons, as the bare bands' conductivity masses, averaged over each edge's carriers at 300 K", "program": "The DFT code and BoltzTraP2 26.3.1", "known_error": "We have no test on bands as narrow as its holes', whose masses depend strongly on the functional, and whose real carriers often hop as small polarons, while in our tests the electrons' masses of 12 semiconductors were 8% off HSE06's."}, "notes": ["A carrier's mass is the harmonic mean over directions.", "The distance to the next band is the least at one k-point, among the states within 0.1 eV of the edge.", "Values are capped at 50 mₑ. A heavier mass is only rough, and the interpolation's noise can make it far too light.", "The remaining notes are on the crystal's structure and ground state.", "r²SCAN puts Cu's and Ag's filled d levels too high, so such a compound's gap is typically 1 to 2 eV too narrow, and can close."], "values": {"electron_mass_mₑ": 0.87, "electron_masses_by_direction_mₑ": {"in the ab plane": 0.77, "along c": 1.2}, "electron_density_of_states_mass_mₑ": 0.87, "effective_density_of_conduction_states_at_300_K_per_cm3": 2e+19, "conduction_bottom_at": "Γ", "distance_to_the_next_conduction_band_eV": 3.98, "hole_mass_mₑ": 50, "hole_masses_by_direction_mₑ": {"in the ab plane": 34, "along c": "over 50"}, "hole_density_of_states_mass_mₑ": "over 50", "valence_top_at": "M", "distance_to_the_next_valence_band_eV": 0.0}, "structure": {"cell": {"a": 5.011, "c": 6.569}, "sites": [["Li", "1a", 0, 0, 0], ["Ag", "1b", 0, 0, 0.5], ["B", "2d", "1/3", "2/3", 0.2612], ["F", "2d", "1/3", "2/3", 0.473], ["F", "6i", 0.1809, 0.8191, 0.1897]], "relaxed_in": "r²SCAN", "starting_structure": "a calculated one from the Alexandria database"}, "ground_state": {"method": "r²SCAN", "program": "dft", "energy_above_hull_meV_per_atom": 4, "magnetic_order": "none"}, "notes_on_the_results": {"notes": ["The valence band comes within 0.02 eV of its top at Γ too.", "Holes, whose edge lies at M: 33.6 mₑ in the ab plane and 1200 along c, with a harmonic mean of 49.7. Their band comes within 0.02 eV of that edge at Γ, where the gap counts as direct. Their density-of-states mass, with all bands and valleys, is 51 mₑ. At the edge's own wavevector, the next band lies 0.11 eV lower. Among the states within 0.1 eV of the edge, that vertical distance falls to zero."]}, "run_times": {"this_property": ["r²SCAN single point with band energies, 4 runs (12 atoms, 100 k-points): from 6 s (bands at 1 k-point) to 18 s (bands at 55 k-points) on 4 vCPUs (Intel Xeon), summing to 46 s.", "r²SCAN single point with band energies, 2 runs (12 atoms, 100 k-points, bands at 320 k-points): 4 to 7 s each on 16 vCPUs (AMD EPYC).", "BoltzTraP2, band interpolation and Boltzmann transport (12 atoms, 6 bands, 131 irreducible k-points): 8 s on 4 vCPUs (AMD EPYC).", "Together these used 6.5 vCPU-minutes."]}}